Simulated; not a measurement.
{"formula": "In2AsP", "space_group": "I-42d", "property": "point defect", "of": {"defect": "As vacancy"}, "method": {"name": "r²SCAN+rVV10 supercell at one k-point, searched from several starting structures in PBEsol, corrected for its size, and set against HSE06's band edges", "program": "VASP 6.6.1, with our DFT code for the band edges and the permittivity, and pydefect 0.10.1 for the correction", "known_error": "Seven anion vacancies' levels were 0.6 eV from measured ones on average; formation energies were 0.5 eV off for Schottky and Frenkel pairs, nearly all in halides, and a like calculation of neutral oxygen vacancies was 0.8 eV off."}, "notes": ["Charges from +3 to −3 were calculated, in a supercell of 48 atoms whose images lie 11.2 Å apart. There, at one mean-value k-point, away from Γ, VASP relaxed 19 defect structures with PBEsol, and then, with r²SCAN+rVV10, the best at each charge that the defect held. A relaxation stops, often at its first step in the second functional, once it is predicted to gain under 4 meV more in the first or 8 meV in the second, and that gain is counted. One that runs out of steps may have up to 50 meV left. The size correction (after Kumagai and Oba) uses a static permittivity of 13.9."], "caution": "Some of these results are doubtful; see the notes after them.", "structure": {"cell": {"a": 5.984, "c": 11.958}, "sites": [["In", "8d", 0.2606, 0.25, 0.125], ["As", "4a", 0, 0, 0], ["P", "4b", 0, 0, 0.5]], "relaxed_in": "r²SCAN+rVV10", "starting_structure": "a calculated one from the Alexandria database"}, "values": {"host_band_gap_eV": 0.91, "stable_charges": [1, -1], "further_charges_may_be_stable": true, "transition_levels": [{"charges": "+1/-1", "above_valence_band_eV": 0.75, "below_conduction_band_eV": 0.16}], "formation_energy_with_fermi_level_at_valence_band_top_eV": {"+3": 1.49, "+2": 1.64, "+1": 1.43, "0": 2.26, "-1": 2.94, "-2": 4.42}, "formation_energy_with_fermi_level_in_mid_gap_eV": 1.89, "growth_for_these_energies": {"favours_the_defect": "most", "chemical_potentials_from_elements_at_0_K_eV": {"As": -0.72}, "in_equilibrium_with": ["elemental In", "solid InP from the Materials Project"]}, "opposite_growth": {"chemical_potentials_from_elements_at_0_K_eV": {"As": -0.01}, "in_equilibrium_with": ["elemental P", "solid InAs from the Materials Project"], "adds_to_formation_energy_eV": 0.71}, "capture_of_a_carrier": {"charge_before": -1, "captures": "hole", "zero_phonon_line_eV": 0.68, "relaxation_energy_eV": 0.23, "mean_phonon_energy_meV": 14, "huang_rhys_factor": 16.9, "classical_barrier_to_nonradiative_capture_eV": 0.22, "emission_peak_if_radiative_eV": 0.45, "emission_width_at_300_K_eV": 0.26}}, "ground_state": {"method": "r²SCAN+rVV10", "program": "our DFT code", "energy_above_hull_meV_per_atom": 2, "magnetic_order": "none"}, "notes_on_the_results": {"notes": ["Aligned by the mean electrostatic potential, HSE06's valence-band top lies 0.18 eV below r²SCAN+rVV10's, and its conduction-band bottom 0.14 eV above r²SCAN+rVV10's, whose gap is 0.59 eV with the supercell's settings. Unless it is said below, a deep level stays put while those edges move, so its depth changes by that edge's shift.", "The level (+1/−1) takes more than one electron at once, but there the charge 0 lies 0.07 eV higher, so near that a negative U isn't shown.", "At a charge of +1, its 4 nearest In (at first 2.63 Å away) move by up to 0.4 Å outwards and 0.5 Å inwards. At a charge of −1, its 4 nearest In (at first 2.63 Å away) move about 0.4 Å inwards.", "At a charge of +3 it or the atoms near it can rearrange, but the best such structure that was found misses being stable by 0.06 eV where it comes nearest: its 4 nearest In (at first 2.63 Å away) move about 0.5 Å outwards.", "These energies put the crystal 2 meV per atom above its competing phases of other formulas, which is within the functional's error, so it is taken as level with them, which narrows the chemical potentials' range or fixes them.", "At a charge of −1 the defect can capture a hole from the valence-band top, which frees 0.68 eV. The atoms then move, by 4.7 amu^½ Å in mass-weighted distance, and give 0.23 eV to phonons, so the emission peaks at 0.45 eV. Of that relaxation, 0.03 eV is the correction for the cell's size, mostly for the ions' polarisation beyond it. The motion and its forces are only those within the cell. By the forces that set off that motion, the phonons' mean energy is 14 meV, and so the Huang–Rhys factor is 17. That makes the band 0.13 eV wide at half its height in the cold, and 0.26 eV at 300 K. The two states' parabolas cross 0.22 eV up, which is the classical barrier to capture without light. Any error in HSE06's gap passes into these energies. This capture is at the level (0/−1), 0.68 eV above the valence-band top and 0.23 eV below the conduction-band bottom. That isn't among the levels above, since the state at a charge of 0 misses being stable by 0.07 eV where it comes nearest. In that state, with one unpaired electron and 32% of the atoms' spin on two In, its 4 nearest In (at first 2.63 Å away) move about 0.3 Å inwards. Stiff modes rule the phonons' mean energy, so the Huang–Rhys factor is a lower bound. In our tests in GaN, this method's emission peaks were 0.15 to 0.9 eV too low.", "With the Fermi level at the valence-band top, the formation energy is 6.06 eV at a charge of −3. By these runs that charge is never stable, and in a larger cell the defect may not keep it.", "The remaining notes are on the crystal's structure and ground state.", "At its size, the gap in r²SCAN+rVV10 is typically 20 to 40% too narrow, by our tests, and can be under half the real one."]}, "run_times": {"this_property": ["Our DFT code, r²SCAN single point, 2 runs (8 atoms): 8 s (75 k-points) and 11 s (200 k-points) on 4 vCPUs (AMD EPYC).", "Our DFT code, r²SCAN single point with band energies, 3 runs (8 atoms): from 8 s (147 k-points, bands at 3 k-points) to 22 s (147 k-points, bands at 70 k-points) on 4 vCPUs (AMD EPYC), summing to 42 s.", "Our DFT code, HSE06 single point (8 atoms, 75 k-points): 27 s on 16 vCPUs (AMD EPYC).", "Our DFT code, r²SCAN DFPT Γ-point phonons, permittivity and Born charges with their ground state (8 atoms, 200 k-points, further k-points of its own for the field's response): 44 s on 16 vCPUs (AMD EPYC).", "pydefect, finite-size charge corrections, 23 runs: 1 to 3 s each on 4 vCPUs, summing to 47 s.", "Its runs, timed or not, include those on the perfect crystal, and any on an element, but not those behind its hull of competing phases."]}}